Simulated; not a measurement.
{"formula": "Rh4Pt4Sn", "space_group": "I4/mmm", "property": "electric field gradients and quadrupole couplings", "method": {"name": "r²SCAN", "program": "dft", "known_error": "These runs use's own PAW data, which differ from the ground state's."}, "notes": ["The gradients are for atoms at rest. Vzz is the tensor's principal value of largest size.", "Spin–orbit coupling is left out, which can move the gradients at and beside Pt and Sn. In our tests it moved some heavy elements' by next to nothing, and Bi's in Bi₂Se₃ by over half.", "We haven't compared a gradient at Pt with measurement, so the known error doesn't cover it."], "caution": "Some of these results are doubtful; see the notes after them.", "structure": {"cell": {"a": 8.331, "c": 3.888}, "sites": [["Rh", "8h", 0.3342, 0.3342, 0], ["Pt", "8i", 0.3308, 0, 0], ["Sn", "2a", 0, 0, 0]], "relaxed_in": "r²SCAN", "starting_structure": "a calculated one from the Alexandria database"}, "values": {"sites": {"Rh": {"Vzz_1e21_V_per_m2": -0.48, "asymmetry": 0.2}, "Pt": {"Vzz_1e21_V_per_m2": 3.08, "asymmetry": 0.09, "Vzz_axis": "at right angles to c (towards a neighbouring Rh)"}, "Sn": {"Vzz_1e21_V_per_m2": -1.72, "asymmetry": 0.0}}}, "ground_state": {"method": "r²SCAN", "program": "dft", "energy_above_hull_meV_per_atom": 38, "magnetic_order": "none"}, "notes_on_the_results": {"notes": ["Among the atoms of Pt, Vzz lies along 2 different directions.", "By Löwdin's projections in the DFT code, Pt's d orbitals hold 8.93 electrons, and dxy + dx²−y² − (dxz + dyz)/2 − dz² is +0.05, with z along the axis of Vzz. These counts move charge from anions to cations, so they compare only between sites with like neighbours, and to about 0.03 electron. A positive imbalance makes Vzz more positive, but uneven p orbitals, which aren't counted, often outweigh it.", "The gradient at Pt is what is left of large parts that cancel.", "At Rh and Sn, a coarser mesh of k-points may change the gradient by up to a quarter, or by 0.04 × 10²¹ V/m² where it is small."]}, "run_times": {"this_property": ["r²SCAN single point with electric field gradients (9 atoms, 3,000 k-points): 72 s on 4 vCPUs (Intel Xeon).", "r²SCAN single point with electric field gradients on a coarser k-mesh as a check (9 atoms, 1,440 k-points): 2.0 min on 4 vCPUs (Intel Xeon).", "r²SCAN single point (9 atoms, 648 k-points): 28 s on 4 vCPUs (AMD EPYC).", "Together these used 15 vCPU-minutes."]}}